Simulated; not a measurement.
{"formula": "CsNbB2O6", "space_group": "Pmn2_1", "property": "an insulator's optical gap, which is its quasiparticle gap less the exciton's binding", "method": {"name": "G₀W₀ with the Bethe–Salpeter equation, starting from the crystal as relaxed in r²SCAN", "program": "dft", "as_run": ["Optical gap by G₀W₀ and the Bethe–Salpeter equation, in the DFT code, from r²SCAN's states on its structure from r²SCAN. Spin–orbit coupling, phonons and the ions' screening are left out."], "by_quantity": ["optical gap: G₀W₀ and the Bethe–Salpeter equation, for the lowest exciton, which may be dark or indirect; estimated for the indirect exciton, with the direct one at 4.90 eV"], "in_general": "The lowest singlet exciton's binding energy is taken off G₀W₀'s gap from r²SCAN, which copper can make 1 eV too low. Spin–orbit coupling, phonons and the ions' screening are left out. The result missed 45 measured optical gaps above 3 eV by 0.4 eV on average, against HSE06's 0.8. It was 0.3 eV too high in d⁰ and f⁰ oxides under 5 eV, probably partly because our basis is incomplete, and averaged 0.3 too low above 5 eV. The DFT code calculates the quasiparticle levels and solves the equation. Our own scripts extrapolate both in k-points and basis, subtract the binding from the gap, and use the Wannier–Mott formula for an exciton that is too wide.", "caveats": ["No parameter was fitted to measurement, but r²SCAN is G₀W₀'s usual start here because it came nearest to measured gaps in tests, which may have included this crystal."]}, "notes": ["Optical gap by G₀W₀ and the Bethe–Salpeter equation, in the DFT code, from r²SCAN's states on its structure from r²SCAN. Spin–orbit coupling, phonons and the ions' screening are left out."], "structure": {"cell": {"a": 7.579, "b": 3.996, "c": 9.766}, "sites": [["Cs", "2a", 0, 0.0305, 0], ["Nb", "2a", 0, 0.3859, 0.3897], ["B", "4b", 0.1632, 0.5111, 0.678], ["O", "2a", 0, 0.5346, 0.7439], ["O", "2a", 0, 0.937, 0.3889], ["O", "4b", 0.1765, 0.4408, 0.5429], ["O", "4b", 0.191, 0.4346, 0.2551]], "relaxed_in": "r²SCAN", "starting_structure": "a measured one from the Crystallography Open Database"}, "values": {"optical_gap_by_G₀W₀_and_the_Bethe–Salpeter_equation_in_eV": "4.59 (estimated for the indirect exciton, with the direct one at 4.90 eV)", "energy_of_the_lowest_direct_exciton_by_G₀W₀_and_the_Bethe–Salpeter_equation_in_eV": 4.9, "excess_of_the_least_direct_gap_over_the_band_gap_by_G₀W₀_before_the_exciton_in_eV": 0.31, "binding_energy_of_the_exciton_that_the_optical_gap_counts_in_eV": 1.22, "band_gap_by_G₀W₀_before_the_exciton_in_eV": 5.81, "is_found_to_have_a_dark_or_weak_lowest_exciton_with_no_bright_line_within_0.4_eV_(counted_as_no_if_its_brightness_isn't_calculated)": true}, "notes_on_the_results": {"notes": ["Band gap by G₀W₀: 5.81 eV, indirect, from the zone-boundary point k = (0, 0.5, 0) to Γ. The least direct gap is 6.12 eV, at Γ. Here k is in the reciprocal axes of the conventional cell.", "On r²SCAN's bands, all moved by one shift, the equation binds the lowest singlet exciton by 1.25 eV below the least direct gap, with an electronic permittivity of 3.01 in the random-phase approximation, after numerical corrections to the 1.23 and 1.23 eV that meshes of 32 and 72 k-points give. On G₀W₀'s own levels, by a run on a coarse mesh, that becomes 1.22 eV.", "The lowest singlet is weak, with an oscillator strength of about 0.02 per nm³, under the 0.1 that counts as bright. It sets the optical gap all the same, since it can still absorb a little, by itself or with a phonon. The first bright line lies about 700 meV above it.", "Optical gap: 4.59 eV, with a numerical error of about 0.09 eV. That is an estimate of the indirect exciton's energy. Only the direct exciton is calculated, which lies at 4.90 eV, and the indirect one is taken to be bound as strongly. A compact exciton gains less from an indirect gap, so the real edge may lie somewhat higher. Light makes an indirect exciton only with a phonon, so absorption begins weakly."], "on_the_method": {"caveats": ["Optical gap: 4.59 eV, with a numerical error of about 0.09 eV. That is an estimate of the indirect exciton's energy."], "uncertainty_of_the_calculation": {"optical gap": "0.09 eV"}}}, "run_times": {"this_calculation": ["G₀W₀@r²SCAN quasiparticle energies with their ground state, 4 runs (20 atoms): from 14 s (2 k-points, 736 bands, 100 eV screening cutoff) to 94 s (8 k-points, 736 bands, 100 eV screening cutoff) on 4 vCPUs, summing to 4.4 min.", "G₀W₀@r²SCAN quasiparticle energies with their ground state, 2 runs (20 atoms): 49 s (20 k-points, 736 bands, 100 eV screening cutoff) and 66 s (2 k-points, 2,879 bands, 260 eV screening cutoff) on 16 vCPUs (AMD EPYC).", "r²SCAN single point with band energies (20 atoms, 36 k-points, bands at 8 k-points): 20 s on 4 vCPUs (AMD EPYC).", "r²SCAN single point with band energies, 2 runs (20 atoms, 126 k-points): 17 s (bands at 53 k-points) and 27 s (bands at 15 k-points) on 16 vCPUs (Intel Xeon).", "r²SCAN DFPT permittivity and Born charges with their ground state (20 atoms, 40 k-points, 160-point k-mesh for the field's response in a reduced basis): 71 s on 16 vCPUs (AMD EPYC).", "BSE@r²SCAN singlet and triplet excitons with their ground state and RPA screening, 5 runs (20 atoms): from 39 s (20 k-points, 24 valence and 9 conduction bands, 237 empty bands in the screening, 50 eV screening cutoff) to 4.9 min (20 k-points, 42 valence and 33 conduction bands, 775 empty bands in the screening, 110 eV screening cutoff) on 16 vCPUs (AMD EPYC), summing to 9.8 min.", "BSE@G₀W₀@r²SCAN singlet exciton with its quasiparticle energies and ground state (20 atoms, 32 k-points, 24 valence and 9 conduction bands, 672 empty bands in the screening, 100 eV screening cutoff): 16 min on 16 vCPUs (AMD EPYC).", "Together these used 8.3 vCPU-hours."]}}